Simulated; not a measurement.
{"formula": "MnTiVSe2S2", "space_group": "Cm", "property": "magnetic ordering temperature, exchange couplings and magnons", "method": {"name": "r²SCAN linear response, with a classical Monte Carlo", "program": "The DFT code and UppASD 6.0.2"}, "notes": ["These values belong to the calculated collinear order, which may well not be the real one, and another order would have others.", "The spins are turned slightly, with all the electrons free to relax, and the energy is mapped on E = −Σ J e·e over pairs of unit vectors, so a positive J favours parallel spins.", "The model leaves out anisotropy, which can hold a collinear order against a small gain.", "The Curie–Weiss temperature is much rougher than an ordering temperature, and can have the wrong sign where couplings compete.", "A coupling's neighbours are the number of such pairs that an atom of its first site has, on average.", "The remaining notes are on the crystal's structure and ground state.", "r²SCAN can choose the wrong magnetic order, or give one to a crystal that really has none."], "caution": "Some of these results are doubtful; see the notes after them.", "structure": {"cell": {"a": 13.544, "b": 3.576, "c": 6.207, "beta": 116.62}, "sites": [["Mn", "2a", 0, 0, 0], ["Ti", "2a", 0.2604, 0, 0.2179], ["V", "2a", 0.748, 0, 0.7925], ["Se", "2a", 0.3682, 0, 0.7051], ["Se", "2a", 0.6399, 0, 0.3158], ["S", "2a", 0.1303, 0, 0.8142], ["S", "2a", 0.8782, 0, 0.2145]], "relaxed_in": "r²SCAN", "starting_structure": "a calculated one from the Open Quantum Materials Database"}, "values": {"neel_temperature_K": null, "mean_field_temperature_K": null, "curie_weiss_temperature_K": -254, "model_keeps_the_order": false, "magnon_bandwidth_meV": null, "mean_spins_with_what_they_induce_μB": {"Mn": 4.77, "V": 2.82}, "chief_couplings": [{"pair": "Mn–V", "distance_Å": 3.06, "neighbours": 1, "spins": "opposed", "J_meV": -42.6}, {"pair": "Mn–V", "distance_Å": 4.47, "neighbours": 2, "spins": "half opposed", "J_meV": -9.4}, {"pair": "Mn–V", "distance_Å": 4.71, "neighbours": 1, "spins": "parallel", "J_meV": 3.0}, {"pair": "Mn–V", "distance_Å": 4.71, "neighbours": 1, "spins": "parallel", "J_meV": 1.6}, {"pair": "Mn–V", "distance_Å": 4.89, "neighbours": 2, "spins": "half opposed", "J_meV": 1.1}, {"pair": "Mn–Mn", "distance_Å": 3.58, "neighbours": 2, "spins": "opposed", "J_meV": -4.2}, {"pair": "V–V", "distance_Å": 3.58, "neighbours": 2, "spins": "opposed", "J_meV": -19.9}, {"pair": "V–V", "distance_Å": 6.21, "neighbours": 2, "spins": "parallel", "J_meV": 2.3}]}, "ground_state": {"method": "r²SCAN", "program": "dft", "energy_above_hull_meV_per_atom": 0, "magnetic_order": "antiferromagnetic"}, "notes_on_the_results": {"notes": ["In this calculation it is an insulator, with a gap of 0.43 eV. That is judged on a k-mesh, between whose points so narrow a gap may close.", "All of one atom's couplings add up to: Mn +59.0, V +88.0 meV. In such a sum each counts as positive where it favours this order. The model fades them out between 7 and 14 Å, and each sum is of the faded ones, though the chief couplings are given whole. In the model, parallel spins lie 73 meV per spin above this order, with the structure held.", "Cooled in UppASD, the model ends in a spiral or canted state, 0.89 meV per spin below this order. That gain is 2.4% of the cooled state's energy. In that state the Mn–V pairs at 4.47 Å that are parallel in this order have a mean cosine of −0.08, and the Mn–V pairs at 4.47 Å that are opposed in this order have a mean cosine of −0.30.", "In a classical Monte Carlo (UppASD) the cooled state orders at 83 K, against 294 K in mean field. Since that state isn't the collinear order that was calculated, neither of its temperatures is given as a value. Couplings from small turns may not hold so far from the calculated order, so they suggest only that turning some spins would lower it.", "The response is on a k-mesh of 120 points, with a smearing of 0.05 eV.", "With the same couplings, quantum spins that all had one S would have mean-field and Curie–Weiss temperatures (S + 1)/S times as large as these classical ones. But the model's moments differ in size, and if the real spins do too, no such factor holds.", "For Cr, Mn, Fe and Ni, r²SCAN's couplings are usually too strong (judging by Alaei et al., arXiv:2504.15764). Classical spins order too low, which partly hides that in the temperature.", "The remaining notes are on the crystal's structure and ground state.", "In its magnetic order, a distortion shifts atoms by up to 0.01 Å, which is averaged out in the structure that is given.", "Without a U, the gap in r²SCAN of a compound with moments on an open d shell can be several times too narrow."]}, "run_times": {"this_property": ["r²SCAN single point (14 atoms, 64 k-points, spin-polarised, light settings): 14 s on 16 vCPUs (AMD EPYC).", "r²SCAN single point with exchange couplings (14 atoms, 120 k-points, spin-polarised): 10 min on 16 vCPUs (Intel Xeon).", "UppASD, classical Heisenberg Monte Carlo temperature scan with the model's ground state (4 spins and 332 couplings per cell, supercells of some thousands of spins): 4.4 min on 2 vCPUs (AMD EPYC).", "Together these used 2.9 vCPU-hours."]}}